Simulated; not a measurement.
{"formula": "ZnAl2SiO6", "space_group": "C2/c", "property": "band gap", "method": {"name": "HSE06, without phonons or spin–orbit coupling, but for the values that name the coupling", "program": "dft"}, "notes": ["HSE06's band edges were sought on its k-mesh, at points where the ground state's bands lie at or near their edges, and where its own levels pointed to a narrower gap. So a place that symmetry doesn't fix is usually taken from those bands, and is only rough.", "Coordinates of k are in the reciprocal axes of the conventional cell."], "values": {"band_gap_eV": 5.69, "gap_type": "indirect", "valence_top_at": "near k = (0.47, 0.04, 0.36)", "conduction_bottom_at": "Γ", "least_direct_gap_eV": 5.93, "least_direct_gap_at": "Γ", "band_gap_with_spin_orbit_eV": 5.69}, "structure": {"cell": {"a": 10.868, "b": 11.058, "c": 5.59, "beta": 120.1}, "sites": [["Zn", "4e", 0, 0.1268, 0.25], ["Al", "8f", 0.2206, 0.0802, 0.1614], ["Si", "4e", 0, 0.7224, 0.25], ["O", "8f", 0.0774, 0.189, 0.0237], ["O", "8f", 0.1176, 0.3537, 0.7257], ["O", "8f", 0.1794, 0.0314, 0.4126]], "relaxed_in": "r²SCAN", "starting_structure": "a calculated one from the Alexandria database"}, "ground_state": {"method": "r²SCAN", "program": "dft", "energy_above_hull_meV_per_atom": 102, "band_gap_eV": 4.45, "magnetic_order": "none"}, "notes_on_the_results": {"notes": ["Spin–orbit coupling doesn't change the gap in r²SCAN on this structure, and so is taken not to change HSE06's."], "on_the_method": {"known_error": "In our tests on crystals other than halides to which it gave 4 to 6 eV, HSE06 missed 14 measured band gaps by 0.4 eV on average, nearly always too narrow, and 28 edges of absorption by as much, either way."}}, "run_times": {"this_property": ["HSE06 single point with band energies (20 atoms, 18 k-points, bands at 5 k-points): 20 s on 16 vCPUs (AMD EPYC).", "r²SCAN+SOC single point with band energies (20 atoms, 36 k-points, with a search for the band edges over many further k-points): 16 s on 16 vCPUs (AMD EPYC).", "Together these used 9.6 vCPU-minutes.", "Of these, the runs added for a study of the band edges with spin–orbit coupling (methods run: r²SCAN+SOC) used 4.3 vCPU-minutes.", "A calculation may also rest on runs that weren't added for it."]}}